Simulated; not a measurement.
{"series": "Co adatoms on faces of Rh", "what_changes": "the face", "about": "These values are gathered from the members' own records, and the series may have further members that aren't given here. A pair of members is compared in the methods that have both. The methods disagree on it if two put it in opposite orders, each by more than any stated margin, and it's otherwise too close to tell if one is within that margin. Signs are counted likewise. A percentage is null where the mean size is within the margin. Agreement between methods doesn't show that they're right.", "quantities": [{"quantity": "barrier for hopping, in the easiest direction, in eV", "methods_and_checks": ["Plane-wave PAW in the DFT code. Sites and paths were searched on a learned potential that was corrected to each member's first method, and were converged in every semilocal one, while any hybrid's values are single points. A barrier for hopping is the highest saddle on the lowest route that was found from the adatom's lowest site to a copy of it, less that site's energy. On flat faces, mostly of metals, r²SCAN+rVV10's barriers have a median error of 26% against 87 measurements, which misses our mark of 20%."], "members": [{"member": "Rh(100)", "note": "Its own record lists a doubt.", "r²SCAN+rVV10": 0.812, "PBEsol": 0.891, "RPBE": 0.759}, {"member": "Rh(110)", "note": "Its own record lists a doubt.", "PBEsol": 0.475, "r²SCAN+rVV10": 0.443, "RPBE": 0.397}, {"member": "Rh(111)", "note": "Its own record lists a doubt.", "PBEsol": 0.208, "r²SCAN+rVV10": 0.128, "RPBE": 0.159}], "agreement": {"margin": 0.02, "all methods": {"on_each_member's_sign": {"agree": 3, "disagree": 0}, "on_each_pair's_order": {"agree": 3, "disagree": 0}}, "PBEsol against r²SCAN+rVV10": {"on_each_member's_sign": {"agree": 3, "disagree": 0}, "on_each_pair's_order": {"agree": 3, "disagree": 0}, "mean_difference": 0.0637, "mean_absolute_difference_as_percent_of_the_mean_size": 13.8, "mean_absolute_difference_in_changes_between_members_as_percent_of_their_mean_size": 7.0}, "RPBE against r²SCAN+rVV10": {"on_each_member's_sign": {"agree": 3, "disagree": 0}, "on_each_pair's_order": {"agree": 3, "disagree": 0}, "mean_difference": -0.0227, "mean_absolute_difference_as_percent_of_the_mean_size": 9.4, "mean_absolute_difference_in_changes_between_members_as_percent_of_their_mean_size": 12.3}}}, {"quantity": "barrier for exchange with a surface atom, in eV", "methods_and_checks": ["Plane-wave PAW in the DFT code. Sites and paths were searched on a learned potential that was corrected to each member's first method, and were converged in every semilocal one, while any hybrid's values are single points. In an exchange the adatom takes a surface atom's place, and that atom becomes the adatom. On flat faces, mostly of metals, r²SCAN+rVV10's barriers have a median error of 26% against 87 measurements, which misses our mark of 20%."], "members": [{"member": "Rh(100)", "note": "Its own record lists a doubt.", "r²SCAN+rVV10": 1.292, "PBEsol": 1.232, "RPBE": 1.074}, {"member": "Rh(110)", "note": "Its own record lists a doubt.", "PBEsol": 0.841, "r²SCAN+rVV10": 0.595, "RPBE": 0.707}], "agreement": {"margin": 0.02, "all methods": {"on_each_member's_sign": {"agree": 2, "disagree": 0}, "on_each_pair's_order": {"agree": 1, "disagree": 0}}, "PBEsol against r²SCAN+rVV10": {"on_each_member's_sign": {"agree": 2, "disagree": 0}, "on_each_pair's_order": {"agree": 1, "disagree": 0}, "mean_difference": 0.093, "mean_absolute_difference_as_percent_of_the_mean_size": 16.2, "mean_absolute_difference_in_changes_between_members_as_percent_of_their_mean_size": 43.9}, "RPBE against r²SCAN+rVV10": {"on_each_member's_sign": {"agree": 2, "disagree": 0}, "on_each_pair's_order": {"agree": 1, "disagree": 0}, "mean_difference": -0.053, "mean_absolute_difference_as_percent_of_the_mean_size": 17.5, "mean_absolute_difference_in_changes_between_members_as_percent_of_their_mean_size": 47.3}}}, {"quantity": "adsorption energy, in eV", "methods_and_checks": ["Plane-wave PAW in the DFT code. Sites and paths were searched on a learned potential that was corrected to each member's first method, and were converged in every semilocal one, while any hybrid's values are single points. An adsorption energy is from the clean slab and the free atom, and is negative where the atom binds. Against 26 measured adsorption energies of metal atoms, nearly all on metals, r²SCAN+rVV10's median error is 26% (0.53 eV; always guessing the measured median gives 15%), and it binds too strongly in 21. That misses our mark of 10%."], "members": [{"member": "Rh(100)", "note": "Its own record lists a doubt.", "r²SCAN+rVV10": -4.488, "PBEsol": -5.037, "RPBE": -3.758}, {"member": "Rh(110)", "note": "Its own record lists a doubt.", "PBEsol": -5.188, "r²SCAN+rVV10": -4.551, "RPBE": -3.85}, {"member": "Rh(111)", "note": "Its own record lists a doubt.", "PBEsol": -4.402, "r²SCAN+rVV10": -3.816, "RPBE": -3.19}], "agreement": {"margin": 0.02, "all methods": {"on_each_member's_sign": {"agree": 3, "disagree": 0}, "on_each_pair's_order": {"agree": 3, "disagree": 0}}, "PBEsol against r²SCAN+rVV10": {"on_each_member's_sign": {"agree": 3, "disagree": 0}, "on_each_pair's_order": {"agree": 3, "disagree": 0}, "mean_difference": -0.591, "mean_absolute_difference_as_percent_of_the_mean_size": 13.8, "mean_absolute_difference_in_changes_between_members_as_percent_of_their_mean_size": 12.0}, "RPBE against r²SCAN+rVV10": {"on_each_member's_sign": {"agree": 3, "disagree": 0}, "on_each_pair's_order": {"agree": 3, "disagree": 0}, "mean_difference": 0.686, "mean_absolute_difference_as_percent_of_the_mean_size": 16.0, "mean_absolute_difference_in_changes_between_members_as_percent_of_their_mean_size": 14.1}}}]}